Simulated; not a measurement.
{"formula": "Y3Al5O12", "space_group": "Ia-3d", "property": "the optical frequencies, with the atoms that move in each", "method": {"name": "lattice dynamics at Γ, starting from the crystal as relaxed in BEEF-vdW", "program": "VASP 6.6.1", "run_in": "BEEF-vdW", "as_run": ["VASP calculated the vibrations at Γ from displacements in BEEF-vdW, for the relaxed crystal."], "in_general": "The harmonic frequencies at the zone centre of the primitive cell are calculated in the ground state's own method and magnetic order, for a metal or an insulator. They leave out the longitudinal shift, anharmonicity and the rest of the zone, so they can't show that a crystal is stable. Against 15 or more crystals' measurements, r²SCAN's and HSE06's highest frequency was typically 2 or 3% off, more if soft. Our DFT code gives the force constants, or VASP the forces on displaced atoms, from which our own scripts take them. The scripts impose the crystal's symmetry and the acoustic sum rule, and find the modes."}, "notes": ["VASP calculated the vibrations at Γ from displacements in BEEF-vdW, for the relaxed crystal."], "structure": {"cell": {"a": 12.135}, "sites": [["Y", "24c", 0.125, 0, 0.25], ["Al", "16a", 0, 0, 0], ["Al", "24d", 0.375, 0, 0.25], ["O", "96h", 0.0303, 0.05, 0.6492]], "relaxed_in": "BEEF-vdW", "starting_structure": "a measured one from the Crystallography Open Database"}, "values": {"lowest_optical_vibration_at_Γ_in_cm⁻¹": 112, "highest_vibration_at_Γ_without_the_longitudinal_shift_in_cm⁻¹": 835}, "notes_on_the_results": {"notes": ["Optical vibrations at Γ in cm⁻¹, each with the element that has the largest share of its kinetic energy: 112 (×3, 84% Y), 124 (×3, 91% Y), 129 (×3, 93% Y), 132 (×3, 94% Y), 137 (×3, 93% Y), 149 (×3, 60% Y), 154 (×2, 69% Y), 159 (49% Y), 168 (78% Y), 169 (×3, 37% Y), 177 (×3, 75% Y), 200 (×3, 65% Y), 204 (×3, 38% O), 206 (×2, 64% Y), 207 (×3, 39% Y), 212 (×3, 46% Al), 227 (×3, 47% O), 245 (×2, 41% Al), 246 (×3, 52% Y), 247 (60% O), 248 (×3, 62% O), 269 (×3, 63% Al), 270 (×3, 56% O), 274 (×3, 65% O), 275 (×3, 79% O), 283 (×3, 87% O), 292 (×3, 70% O), 293 (×2, 100% O), 304 (55% O), 311 (87% O), 311 (×3, 48% Al), 318 (×3, 57% O), 319 (×2, 76% O), 321 (×2, 55% Al), 334 (×3, 63% O), 348 (100% O), 349 (×2, 89% O), 349 (×3, 86% O), 353 (×3, 64% O), 354 (×3, 54% O), 356 (×3, 76% O), 368 (×3, 93% O), 369 (×3, 77% O), 371 (86% O), 376 (×3, 57% O), 380 (×2, 83% O), 386 (50% O), 387 (×3, 93% O), 396 (×3, 77% O), 410 (×2, 60% O), 411 (×3, 55% O), 411 (64% O), 411 (×3, 60% O), 421 (×3, 69% O), 422 (62% O), 424 (×2, 54% O), 428 (×3, 73% Al), 430 (×3, 91% O), 444 (82% Al), 444 (×3, 65% Al), 451 (×3, 74% O), 452 (×3, 92% O), 489 (×3, 51% Al), 492 (×3, 89% O), 496 (67% O), 501 (×2, 91% O), 504 (×2, 84% O), 514 (×2, 80% O), 515 (×3, 93% O), 524 (×3, 96% O), 542 (×3, 66% O), 543 (100% O), 548 (×3, 76% O), 554 (×3, 72% O), 575 (×3, 82% O), 590 (×2, 77% O), 617 (75% O), 653 (×3, 65% O), 665 (×3, 65% O), 666 (×3, 64% O), 671 (×3, 72% O), 687 (×2, 100% O), 692 (×3, 59% O), 696 (×3, 65% O), 701 (×3, 91% O), 723 (×3, 69% O), 724 (×2, 68% O), 728 (×2, 54% O), 728 (×2, 75% O), 731 (99% O), 754 (×3, 83% O), 754 (100% O), 759 (×3, 65% O), 762 (×3, 79% O), 815 (69% O), 827 (×3, 67% O), 835 (59% O). In a polar crystal these are the transverse frequencies.", "Each element's frequency in cm⁻¹, if one of its atoms moved in every primitive cell, all in step, with the other atoms held, as a root mean square over sites and directions: Y 206, Al 470 and O 496. The root mean square of all the frequencies at Γ, with the three acoustic ones as zero, is 457 cm⁻¹."]}, "run_times": {"this_calculation": ["VASP, BEEF-vdW forces in one displaced cell for Γ phonons, 16 runs (80 atoms, 3×3×3 k-mesh): 46 to 96 min each on 16 vCPUs (AMD EPYC), summing to 18 h."]}}